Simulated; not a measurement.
{"molecule": "Cu(OH)(dmap)", "what": "How (1-dimethylamino-2-propoxo)(hydroxo)copper ionises, takes up an electron and breaks into ions, in the gas", "formula": "C5H13CuNO2", "ligands": {"OH": "hydroxo", "dmap": "1-dimethylamino-2-propoxo"}, "about": "Each species is calculated as one molecule in vacuum, in its lowest form found. Molecules are chosen to fill series, and some have never been made.", "series": ["The ions of M(OH)(dmap), in the gas", "The ions of Cu(dmap)X, in the gas", "The ions of Cu(OH)X, in the gas", "The ions of Cu(OH)₂₋ₙ(dmap)ₙ, in the gas", "Ions by the loss of OH from M(OH)(dmap), in the gas", "Ions by the loss of X from Cu(dmap)X, in the gas", "Ions by the loss of OH from Cu(OH)X, in the gas", "Ions by the loss of dmap from M(OH)(dmap), in the gas", "Ions by the loss of dmap from Cu(dmap)X, in the gas", "Ions by the loss of X from Cu(OH)X, in the gas"], "method": {"program": "PySCF 2.15.1, with density fitting. Our own code converges most of its orbitals, by direct minimisation, moves the atoms, and does some of its sums in a faster order.", "structures": "Relaxed in ωB97X-D3(BJ) and def2-TZVP (def2-SVP on C and H past 12 atoms), with core potentials beyond Kr, and with diffuse s and p functions for an anion. Differences of its forces gave the harmonic vibrations. Hirshfeld's charges and spins rest on spherical, spin-restricted Hartree–Fock atoms in their ground configurations, with fractional fillings.", "search": "A neutral's shapes, conformers and spins were searched with the learned potential OrbMol-v2, and then with DFT. Each ion was relaxed in its likely spins, first in def2-SVP, from the neutral's structure, from forms that the potential proposed and, with up to 8 atoms, from stretched and bent ones. dmap⁺ also started with a hydrogen moved on to the radical's N, O or S. An ion is given in the lowest form that any start reached, even if its bonds changed. Other isomers weren't searched for, and may lie lower.", "energies": "Differences of single points on those structures, with all electrons and scalar relativity (X2C), in x2c-TZVPPall with diffuse s, p and d functions (on H, x2c-TZVPall with a diffuse s). Each electronic state is the lowest found in ωB97X-D3(BJ), and the other methods start from it. Open shells are unrestricted, and so is a singlet where that was found to lower it. The main method is ωB97M-V, whose VV10 term is added after convergence, and B2GP-PLYP is a double hybrid. Each species has the spin that is lowest in ωB97M-V, unless all three other functionals put another lower. PBE0, and r²SCAN more so, tend to spread a hole or an extra electron too widely, which makes such ions too stable. An anion counts only if it holds its electron, in ωB97M-V and at its own structure, since the energy of one that doesn't depends on the basis.", "shared_terms": "Every method's value includes the same spin–orbit shift, from two-component X2C with Boettger's screening, in a split-valence basis, with 30% exact and 70% non-collinear Slater exchange, whose spin part is scaled where a transition metal's spin would otherwise change. In tests that scaling itself lowered a state by up to 0.14 eV (2% of an ionisation energy), and which states had it isn't recorded. The shift can also miss much of a degenerate level's lowering, which matters most in small radicals of heavy metals. Adiabatic values and thresholds are for 0 K, with the same unscaled zero-point energies. Vertical ones have none. An affinity is positive where the anion lies below the neutral.", "neutrals_whose_search_was_refined_in_PBE0-D3(BJ)_in_dft": ["Cu(OH)(dmap)", "Cu(dmap)", "OH", "Cu(OH)", "dmap"]}, "checks_against_measurements": ["On 24 measured vertical ionisation energies of transition metals' compounds (d⁰ and d¹⁰ halides and oxides, metallocenes and two carbonyls), ωB97M-V is off by a mean of 0.22 eV (2.3%), which passes the limit of 5% that was set beforehand, as do its trends. It had no case like this one, so this counts as unchecked.", "On 23 measured adiabatic ionisation energies of transition metals' compounds (small oxides, carbonyls, Cp compounds and three monofluorides), ωB97M-V is off by a mean of 0.22 eV (2.9%), which passes the limit of 5% that was set beforehand, as do its trends. It had no case like this one, so this counts as unchecked.", "On 36 measured adiabatic electron affinities of transition metals' compounds (mostly oxides and carbonyls, with only two halides), ωB97M-V is off by a mean of 0.20 eV (9.8%), which passes the limit of 12% that was set beforehand, as do its trends. It had no case like this one, so this counts as unchecked.", "On 14 measured vertical detachment energies (two thirds of them of metal halides' closed-shell anions), ωB97M-V is off by a mean of 0.13 eV (2.7%), but that is too few to judge. It gave no value for 1 more. Its mean signed error is -2.0%, and its largest is 0.22 eV. Its differences between related molecules are 17% off, and 5 of the 5 that are clearly not zero have the right sign. The other methods' mean errors are PBE0-D3(BJ) 11.1% on 14, r²SCAN-D4 15.0% on 14, B2GP-PLYP-D3(BJ) 5.4% on 14, CCSD(T) 1.2% on 14.", "On 16 measured thresholds of dissociative ionisation (of halomethanes, three hydrides and three carbonyls), ωB97M-V is off by a mean of 0.25 eV (2.1%), which passes the limit of 3% that was set beforehand, as do its trends. It had no case like this one, so this counts as unchecked.", "Vertical affinities and the other thresholds have no check of their own."], "check_of_the_search": "120 of these molecules, of up to 25 atoms, were drawn at random and calculated again from other starts, with twice the search. Of 63 main-group ones, 59 kept their ionisation energies and adiabatic affinity within 0.05 eV (about 0.5% of an ionisation energy), and in 1 a value changed by over 0.2 eV or only one search found the ion. Of 57 with a transition metal, 54 kept their ionisation energies and adiabatic affinity within 0.05 eV (about 0.5% of an ionisation energy), and in none a value changed by over 0.2 eV or only one search found the ion.", "check_in_a_second_code": "Psi4 1.11 repeated ωB97M-V's single points for 56 small molecules drawn at random, from its own first guess and with no search for the electronic state. Of 99 adiabatic ionisation energies and affinities, 88 agree within 0.02 eV (about 0.2% of an ionisation energy, or 1% of an affinity), and 9 differ by over 0.1 eV. In 8 of those Psi4's total energies are the higher, as they would be if it stopped in a higher state. The median difference is 0.3 meV. ", "doubts": ["Some of these results are doubtful; see the notes after them."], "ionisation": {"vertical_ionisation_energy": {"eV": {"ωB97M-V": 8.53, "PBE0-D3(BJ)": 8.28, "r²SCAN-D4": 7.93, "B2GP-PLYP-D3(BJ)": 8.72}, "agreement": "They agree on its sign, and span 0.79 eV (9% of ωB97M-V's).", "of_which_eV": {"spin–orbit": 0.0}}, "adiabatic_ionisation_energy": {"eV": {"ωB97M-V": 8.26, "PBE0-D3(BJ)": 8.07, "r²SCAN-D4": 7.82, "B2GP-PLYP-D3(BJ)": 8.42}, "agreement": "They agree on its sign, and span 0.60 eV (7% of ωB97M-V's).", "of_which_eV": {"zero-point": -0.04, "spin–orbit": 0.0}}, "the_ion's_relaxation_from_the_neutral's_structure_in_ωB97M-V_eV": -0.22, "the_orbital_that_is_emptied_in_ωB97M-V": {"percent_on": {"O 2p": 73, "Cu 3d": 10, "H 1s": 9, "C 2p": 5}, "rms_radius_Å": 1.4, "without_that_electron_it_is_a": "triplet"}}, "attachment": {"vertical_electron_affinity": {"eV": {"ωB97M-V": 0.93, "PBE0-D3(BJ)": 0.79, "r²SCAN-D4": 0.89, "B2GP-PLYP-D3(BJ)": 1.63}, "agreement": "They agree on its sign, and span 0.84 eV (90% of ωB97M-V's).", "of_which_eV": {"spin–orbit": -0.01}}, "adiabatic_electron_affinity": {"the_ion_is": "rearranged", "eV": {"ωB97M-V": 1.78, "PBE0-D3(BJ)": 1.61, "r²SCAN-D4": 1.56, "B2GP-PLYP-D3(BJ)": 2.38}, "agreement": "They agree on its sign, and span 0.82 eV (46% of ωB97M-V's).", "of_which_eV": {"zero-point": 0.1, "spin–orbit": -0.01}}, "anion's_vertical_detachment_energy": {"the_ion_is": "rearranged", "eV": {"ωB97M-V": 3.14, "PBE0-D3(BJ)": 2.91, "r²SCAN-D4": 2.66, "B2GP-PLYP-D3(BJ)": 3.84}, "agreement": "They agree on its sign, and span 1.18 eV (38% of ωB97M-V's).", "of_which_eV": {"spin–orbit": -0.02}}, "the_ion's_relaxation_from_the_neutral's_structure_in_ωB97M-V_eV": -0.74, "the_extra_electron's_orbital_in_the_relaxed_anion_in_ωB97M-V": {"percent_on": {"Cu 3d": 58, "O 2p": 21, "Cu 4s": 16}, "rms_radius_Å": 1.4, "without_that_electron_it_is_a": "doublet"}, "notes": ["Cu(OH)(dmap)⁻ has 1 stretched or broken Cu–N bond (4.85 Å).", "A spectrum is unlikely to show the adiabatic value, since that form is so unlike the neutral, and a barrier may lie between them."]}, "breaking": {"a_threshold_is": "The least energy that an electron has to bring, for two parts at rest in their lowest forms. An ion can appear later than that, since no barrier or rate of breaking is calculated, and attachment happens only at the molecule's resonances, which aren't calculated either. A negative threshold means that the step gives out energy. To break a bond into neutrals or an ion pair, an electron usually has to excite the molecule first, which can take several eV more than the energy given. Only the breaks that are listed were calculated, and another, such as one within a ligand or the loss of H2 or HX, may need less.", "breaks": [{"parts": [{"species": "Cu(dmap)", "name": "(1-dimethylamino-2-propoxo)copper", "spins": {"Cu(dmap)": "singlet", "Cu(dmap)⁺": "doublet", "Cu(dmap)⁻": "doublet"}, "in_ωB97M-V_eV": {"adiabatic ionisation energy": 7.05, "adiabatic electron affinity": 0.37}}, {"species": "OH", "name": "hydroxyl radical", "spins": {"OH": "doublet", "OH⁺": "triplet", "OH⁻": "singlet"}, "in_ωB97M-V_eV": {"adiabatic ionisation energy": 12.98, "adiabatic electron affinity": 1.7}}], "thresholds": [{"bond dissociation energy at 0 K": "Cu(OH)(dmap) → Cu(dmap) + OH", "eV": {"ωB97M-V": 3.29, "PBE0-D3(BJ)": 3.38, "r²SCAN-D4": 3.64, "B2GP-PLYP-D3(BJ)": 2.74}, "agreement": "They agree on its sign, and span 0.90 eV (27% of ωB97M-V's).", "of_which_eV": {"zero-point": -0.16, "spin–orbit": 0.01}}, {"dissociative ionisation": "e⁻ + Cu(OH)(dmap) → Cu(dmap)⁺ + OH + 2 e⁻", "eV": {"ωB97M-V": 10.33, "PBE0-D3(BJ)": 10.2, "r²SCAN-D4": 10.29, "B2GP-PLYP-D3(BJ)": 10.36}, "agreement": "They agree on its sign, and span 0.16 eV (2% of ωB97M-V's).", "of_which_eV": {"zero-point": -0.11, "spin–orbit": 0.0}, "dissociation_energy_of_Cu(OH)(dmap)⁺_into_these_in_ωB97M-V_eV": 2.07}, {"dissociative ionisation": "e⁻ + Cu(OH)(dmap) → Cu(dmap) + OH⁺ + 2 e⁻", "eV": {"ωB97M-V": 16.26, "PBE0-D3(BJ)": 16.33, "r²SCAN-D4": 16.64, "B2GP-PLYP-D3(BJ)": 15.67}, "agreement": "They agree on its sign, and span 0.97 eV (6% of ωB97M-V's).", "of_which_eV": {"zero-point": -0.2, "spin–orbit": 0.01}, "dissociation_energy_of_Cu(OH)(dmap)⁺_into_these_in_ωB97M-V_eV": 8.0}, {"dissociative attachment": "e⁻ + Cu(OH)(dmap) → Cu(dmap)⁻ + OH", "eV": {"ωB97M-V": 2.91, "PBE0-D3(BJ)": 2.86, "r²SCAN-D4": 3.0, "B2GP-PLYP-D3(BJ)": 2.39}, "agreement": "They agree on its sign, and span 0.61 eV (21% of ωB97M-V's).", "of_which_eV": {"zero-point": -0.22, "spin–orbit": 0.01}, "dissociation_energy_of_Cu(OH)(dmap)⁻_into_these_in_ωB97M-V_eV": 4.69}, {"dissociative attachment": "e⁻ + Cu(OH)(dmap) → Cu(dmap) + OH⁻", "eV": {"ωB97M-V": 1.58, "PBE0-D3(BJ)": 1.8, "r²SCAN-D4": 2.03, "B2GP-PLYP-D3(BJ)": 1.0}, "agreement": "They agree on its sign, and span 1.03 eV (65% of ωB97M-V's).", "of_which_eV": {"zero-point": -0.15, "spin–orbit": 0.01}, "dissociation_energy_of_Cu(OH)(dmap)⁻_into_these_in_ωB97M-V_eV": 3.36}, {"ion pair": "e⁻ + Cu(OH)(dmap) → Cu(dmap)⁺ + OH⁻ + e⁻", "eV": {"ωB97M-V": 8.63, "PBE0-D3(BJ)": 8.62, "r²SCAN-D4": 8.68, "B2GP-PLYP-D3(BJ)": 8.62}, "agreement": "They agree on its sign, and span 0.06 eV (1% of ωB97M-V's).", "of_which_eV": {"zero-point": -0.11, "spin–orbit": 0.0}}]}, {"parts": [{"species": "Cu(OH)", "name": "hydroxocopper", "spins": {"Cu(OH)": "singlet", "Cu(OH)⁺": "doublet", "Cu(OH)⁻": "doublet"}, "in_ωB97M-V_eV": {"adiabatic ionisation energy": 9.21, "adiabatic electron affinity": 0.89}}, {"species": "dmap", "name": "1-dimethylamino-2-propoxyl radical", "spins": {"dmap": "doublet", "dmap⁺": "singlet", "dmap⁻": "singlet"}, "in_ωB97M-V_eV": {"adiabatic ionisation energy, to dmap⁺ (rearranged)": 4.3, "adiabatic electron affinity": 1.8}, "notes": ["dmap⁺ has 1 stretched or broken C–H bond (2.26 Å) and 1 new N–H contact at a bonding distance (1.04 Å).", "In the search's def2-SVP, the lowest form with the neutral's bonds is a triplet 3.4 eV higher, which may not be a minimum."]}], "thresholds": [{"bond dissociation energy at 0 K": "Cu(OH)(dmap) → Cu(OH) + dmap", "eV": {"ωB97M-V": 3.26, "PBE0-D3(BJ)": 3.23, "r²SCAN-D4": 3.39, "B2GP-PLYP-D3(BJ)": 2.89}, "agreement": "They agree on its sign, and span 0.50 eV (15% of ωB97M-V's).", "of_which_eV": {"zero-point": -0.15, "spin–orbit": 0.01}}, {"dissociative ionisation": "e⁻ + Cu(OH)(dmap) → Cu(OH)⁺ + dmap + 2 e⁻", "eV": {"ωB97M-V": 12.47, "PBE0-D3(BJ)": 12.37, "r²SCAN-D4": 12.51, "B2GP-PLYP-D3(BJ)": 12.33}, "agreement": "They agree on its sign, and span 0.18 eV (1% of ωB97M-V's).", "of_which_eV": {"zero-point": -0.19, "spin–orbit": 0.0}, "dissociation_energy_of_Cu(OH)(dmap)⁺_into_these_in_ωB97M-V_eV": 4.21}, {"dissociative ionisation": "e⁻ + Cu(OH)(dmap) → Cu(OH) + dmap⁺ (rearranged) + 2 e⁻", "eV": {"ωB97M-V": 7.56, "PBE0-D3(BJ)": 7.69, "r²SCAN-D4": 8.01, "B2GP-PLYP-D3(BJ)": 7.05}, "agreement": "They agree on its sign, and span 0.96 eV (13% of ωB97M-V's).", "of_which_eV": {"zero-point": -0.03, "spin–orbit": 0.01}, "dissociation_energy_of_Cu(OH)(dmap)⁺_into_these_in_ωB97M-V_eV": -0.71}, {"dissociative attachment": "e⁻ + Cu(OH)(dmap) → Cu(OH)⁻ + dmap", "eV": {"ωB97M-V": 2.37, "PBE0-D3(BJ)": 2.22, "r²SCAN-D4": 2.22, "B2GP-PLYP-D3(BJ)": 1.95}, "agreement": "They agree on its sign, and span 0.42 eV (18% of ωB97M-V's).", "of_which_eV": {"zero-point": -0.17, "spin–orbit": 0.01}, "dissociation_energy_of_Cu(OH)(dmap)⁻_into_these_in_ωB97M-V_eV": 4.14}, {"dissociative attachment": "e⁻ + Cu(OH)(dmap) → Cu(OH) + dmap⁻", "eV": {"ωB97M-V": 1.46, "PBE0-D3(BJ)": 1.61, "r²SCAN-D4": 1.82, "B2GP-PLYP-D3(BJ)": 1.0}, "agreement": "They agree on its sign, and span 0.82 eV (56% of ωB97M-V's).", "of_which_eV": {"zero-point": -0.2, "spin–orbit": 0.01}, "dissociation_energy_of_Cu(OH)(dmap)⁻_into_these_in_ωB97M-V_eV": 3.24}, {"ion pair": "e⁻ + Cu(OH)(dmap) → Cu(OH)⁻ + dmap⁺ (rearranged) + e⁻", "eV": {"ωB97M-V": 6.66, "PBE0-D3(BJ)": 6.68, "r²SCAN-D4": 6.84, "B2GP-PLYP-D3(BJ)": 6.11}, "agreement": "They agree on its sign, and span 0.73 eV (11% of ωB97M-V's).", "of_which_eV": {"zero-point": -0.05, "spin–orbit": 0.01}}]}], "notes": ["In ωB97M-V the lowest dissociative ionisation here is e⁻ + Cu(OH)(dmap) → Cu(OH) + dmap⁺ (rearranged) + 2 e⁻, at 7.56 eV. It's the lowest in the other methods too.", "Of the thresholds given, the lowest whose ion keeps its own bonds is e⁻ + Cu(OH)(dmap) → Cu(dmap)⁺ + OH + 2 e⁻, at 10.33 eV.", "In ωB97M-V the form found of Cu(OH)(dmap)⁺ lies 0.71 eV above Cu(OH) and dmap⁺ (rearranged), so it's at best metastable, and a loose complex of those would be lower.", "In ωB97M-V the lowest dissociative attachment here is e⁻ + Cu(OH)(dmap) → Cu(OH) + dmap⁻, at 1.46 eV. It's the lowest in the other methods too."]}, "structures": [{"species": "Cu(OH)(dmap)", "spin": "doublet", "⟨S²⟩_in_ωB97M-V": 0.75, "in_ωB97X-D3(BJ)": {"parts": [{"part": "Cu", "count": 1, "Hirshfeld_charge_e": 0.6, "Hirshfeld_spin": 0.69}, {"part": "OH", "count": 1, "distances_Å": {"Cu–O": 1.8}, "Hirshfeld_charge_e": -0.41, "Hirshfeld_spin": 0.09}, {"part": "dmap", "count": 1, "distances_Å": {"Cu–O": 1.819, "Cu–N": 2.028}, "Hirshfeld_charge_e": -0.19, "Hirshfeld_spin": 0.22}], "angles_degrees": {"N–Cu–O": [89, 107], "O–Cu–O": [163]}, "zero_point_energy_eV": 5.091, "atoms_Å": "Cu 0.000 0.000 0.000; O -1.120 1.401 -0.146; H -1.876 1.268 -0.727; O 0.818 -1.523 0.565; C 2.155 -1.621 0.167; C 2.579 -3.082 0.054; C 2.331 -0.895 -1.173; N 1.644 0.416 -1.111; C 1.310 0.945 -2.439; C 2.403 1.413 -0.339; H 2.822 -1.135 0.915; H 1.951 -3.602 -0.688; H 3.637 -3.178 -0.242; H 2.442 -3.582 1.024; H 3.392 -0.764 -1.461; H 1.829 -1.486 -1.955; H 2.225 1.158 -3.021; H 0.724 1.865 -2.318; H 0.703 0.209 -2.985; H 2.625 1.020 0.661; H 1.793 2.321 -0.235; H 3.353 1.661 -0.848"}}, {"species": "Cu(OH)(dmap)⁺", "spin": "triplet", "⟨S²⟩_in_ωB97M-V": 2.01, "spins_relaxed": ["singlet", "triplet"], "electronic_energies_of_other_low_spins_over_this_one_eV": {"singlet": {"ωB97M-V": 0.05, "PBE0-D3(BJ)": 0.06, "r²SCAN-D4": 0.09, "B2GP-PLYP-D3(BJ)": 0.05, "note": "This is a mixture of spins (⟨S²⟩ is 1.00 in ωB97M-V), so the pure singlet's gap may differ much. It's probably about twice as large."}}, "starts_relaxed": {"by the learned potential": 72, "by DFT": 6}, "in_ωB97X-D3(BJ)": {"parts": [{"part": "Cu", "count": 1, "Hirshfeld_charge_e": 0.65, "Hirshfeld_spin": 0.61}, {"part": "OH", "count": 1, "distances_Å": {"Cu–O": 1.744}, "Hirshfeld_charge_e": -0.22, "Hirshfeld_spin": 0.31}, {"part": "dmap", "count": 1, "distances_Å": {"Cu–O": 1.953, "Cu–N": 1.998}, "Hirshfeld_charge_e": 0.57, "Hirshfeld_spin": 1.08}], "angles_degrees": {"N–Cu–O": [86, 124], "O–Cu–O": [149]}, "zero_point_energy_eV": 5.049, "atoms_Å": "Cu 0.000 0.000 0.000; O -1.363 1.088 0.031; H -2.051 1.116 -0.646; O 0.910 -1.563 0.738; C 2.180 -1.752 0.217; C 2.563 -3.231 0.154; C 2.354 -0.980 -1.095; N 1.685 0.338 -1.018; C 1.401 0.872 -2.371; C 2.487 1.320 -0.246; H 2.802 -1.288 1.028; H 1.931 -3.752 -0.581; H 3.615 -3.324 -0.152; H 2.435 -3.703 1.137; H 3.422 -0.870 -1.348; H 1.877 -1.559 -1.901; H 2.340 1.019 -2.930; H 0.882 1.835 -2.275; H 0.760 0.170 -2.920; H 2.680 0.947 0.769; H 1.927 2.262 -0.170; H 3.449 1.508 -0.751"}}, {"species": "Cu(OH)(dmap)⁻", "spin": "singlet", "spins_relaxed": ["singlet", "triplet"], "starts_relaxed": {"by the learned potential": 28, "by DFT": 4}, "in_ωB97X-D3(BJ)": {"parts": [{"part": "Cu", "count": 1, "Hirshfeld_charge_e": 0.17}, {"part": "OH", "count": 1, "distances_Å": {"Cu–O": 1.836}, "Hirshfeld_charge_e": -0.53}, {"part": "dmap", "count": 1, "distances_Å": {"Cu–O": 1.851, "Cu–N": 4.854}, "Hirshfeld_charge_e": -0.64}], "angles_degrees": {"N–Cu–O": [15, 163], "O–Cu–O": [177]}, "zero_point_energy_eV": 4.989, "atoms_Å": "Cu 0.000 0.000 0.000; O 0.843 1.365 0.892; H 1.013 2.084 0.275; O -0.918 -1.374 -0.833; C -0.272 -2.516 -1.272; C 0.495 -3.236 -0.152; C -1.253 -3.484 -1.970; N -2.179 -4.198 -1.090; C -2.832 -5.285 -1.787; C -3.162 -3.314 -0.480; H 0.477 -2.277 -2.070; H -0.197 -3.519 0.657; H 0.998 -4.152 -0.515; H 1.254 -2.554 0.264; H -1.809 -2.903 -2.741; H -0.660 -4.251 -2.501; H -3.455 -4.938 -2.647; H -2.084 -5.995 -2.177; H -3.495 -5.832 -1.095; H -3.880 -2.911 -1.232; H -2.647 -2.458 -0.024; H -3.737 -3.871 0.281"}}], "notes_on_the_results": {"doubts": ["The double hybrid lies 0.70 eV outside the other functionals' range for the anion's vertical detachment energy (and over 0.6 eV for the adiabatic electron affinity and the vertical electron affinity). Either side may be wrong, as where one determinant describes a species badly.", "The singlet of Cu(OH)(dmap)⁺ lies too close to its triplet to be sure of its spin."]}, "run_times": ["ωB97X-D3(BJ) relaxations of a neutral species, with its vibrations, and its single points in four functionals and with spin–orbit coupling, and its ions at that structure, its Hartree–Fock orbitals and its dipole in small fields, in PySCF, 3 runs (19 to 22 atoms): 1,420 to 3,750 s each on 8 vCPUs (AMD EPYC).", "search over the ions' shapes, conformers and spins, with the learned potential OrbMol-v2, 4 runs (3 to 22 atoms): 17 to 360 s each on 4 vCPUs (AMD EPYC).", "ωB97X-D3(BJ) relaxations of a cation, with its vibrations, and its single points in four functionals and with spin–orbit coupling, in PySCF, 3 runs (19 to 22 atoms): 939 to 2,634 s each on 8 vCPUs (AMD EPYC).", "ωB97X-D3(BJ) relaxations of an anion, with its vibrations, and its single points in four functionals and with spin–orbit coupling, in PySCF, 3 runs (19 to 22 atoms): 737 to 2,136 s each on 8 vCPUs (AMD EPYC, Intel Xeon).", "ωB97X-D3(BJ) relaxations of a neutral species, with its vibrations, and its single points in four functionals and with spin–orbit coupling, and its ions at that structure, its Hartree–Fock orbitals and its dipole in small fields, in PySCF, 2 runs (2 to 3 atoms): 21 to 92 s each on 4 vCPUs (AMD EPYC, Intel Xeon).", "ωB97X-D3(BJ) relaxations of a cation, with its vibrations, and its single points in four functionals and with spin–orbit coupling, in PySCF, 2 runs (2 to 3 atoms): 16 to 89 s each on 4 vCPUs (AMD EPYC, Intel Xeon).", "ωB97X-D3(BJ) relaxations of an anion, with its vibrations, and its single points in four functionals and with spin–orbit coupling, in PySCF, 2 runs (2 to 3 atoms): 16 to 110 s each on 4 vCPUs (AMD EPYC, Intel Xeon)."]}